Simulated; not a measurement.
{"formula": "FeSnF6", "space_group": "P-1", "property": "orbital make-up of the electronic states", "method": {"name": "r²SCAN+U (U = 2.5 eV on Fe), with Löwdin's projections of the states", "program": "our DFT code", "known_error": "In our tests on eleven compounds of Cr to Ni, VASP's U, which acts on other orbitals than our DFT code's, gave the d states 1 to 9 points more of the valence edge, in one made the lowest empty state another band's, and moved the d states' centre up by up to 0.4 eV and the anion's p down by up to 0.6 in the five where those were compared, while another choice of orbitals often changes a share by 10 to 60% of itself."}, "notes": ["Our DFT code projects the states on free atoms' orbitals, made orthogonal by Löwdin's method, and our own script averages over energy, so counts and shares are approximate.", "A shell's centre is the mean energy of the middle 80% of its filled states, over all its element's atoms, and its marks are the means around their 10% and 90% points. Its count includes its share of the bonds, so a formally empty shell has one too.", "What a shell has below the lowest energy that is counted, as in the 2s bands of N, O and F, is left out, so its count can be short.", "Energies are from the valence-band top, and states are counted down to −12 eV, or −17 for Sn 5s. A shell may have gaps between its marks, so its centre is a mean and needn't be a level. Weight in a distant band can pull a mark far out, and the centre too.", "The U lowers the filled states of the shell that it acts on and raises the empty ones, so these figures depend on its size.", "The shares of the highest filled and the lowest empty state are means over any states that are degenerate with them. Those within 0.3 eV can differ, since a flatter band nearby can outweigh that state.", "These states are calculated without spin–orbit coupling, which would split Sn 5p.", "The remaining notes are on the crystal's structure and ground state.", "In our tests on five chlorides and bromides, the gap in r²SCAN with a U was up to 1.5 eV too narrow. We have tested no fluoride, whose gap may be several eV too narrow.", "r²SCAN+U can choose the wrong magnetic order, or give one to a crystal that really has none.", "With a U, an order of the d orbitals can distort a crystal far more than it really does."], "caution": "Some of these results are doubtful; see the notes after them.", "values": {"filled_shells": {"Fe 3d": {"electrons_per_atom": 6.1, "centre_eV": -3.3, "lower_mark_eV": -6.5, "upper_mark_eV": -0.3}, "Sn 5s": {"electrons_per_atom": 0.5, "centre_eV": -9.34, "lower_mark_eV": -9.4, "upper_mark_eV": -7.7}, "Sn 5p": {"electrons_per_atom": 0.6, "centre_eV": -6.85, "lower_mark_eV": -7.6, "upper_mark_eV": -5.0}, "F 2p": {"electrons_per_atom": 5.6, "centre_eV": -5.31, "lower_mark_eV": -7.5, "upper_mark_eV": -4.2}}, "shares_within_0.3_eV_of_the_valence_band_top_percent": {"Fe 3d": 94, "F 2p": 5}, "shares_within_0.3_eV_of_the_conduction_band_bottom_percent": {"Sn 5s": 44, "F 2p": 15, "Sn 5p": 1, "Fe 3d": 1, "the rest": 40}, "shares_of_the_highest_filled_state_percent": {"Fe 3d": 94, "F 2p": 6}, "shares_of_the_lowest_empty_state_percent": {"Sn 5s": 43, "F 2p": 13, "the rest": 44}}, "structure": {"cell": {"a": 5.111, "b": 5.171, "c": 5.579, "alpha": 63.43, "beta": 63.11, "gamma": 60.93}, "sites": [["Fe", "1a", 0, 0, 0], ["Sn", "1h", 0.5, 0.5, 0.5], ["F", "2i", 0.1247, 0.3868, 0.7454], ["F", "2i", 0.2512, 0.8671, 0.2604], ["F", "2i", 0.3928, 0.7468, 0.7381]], "relaxed_in": "r²SCAN+U (U = 2.5 eV on Fe)", "starting_structure": "a calculated one from the Materials Project"}, "ground_state": {"method": "r²SCAN+U", "program": "our DFT code", "energy_above_hull_meV_per_atom": 0, "magnetic_order": "antiferromagnetic"}, "notes_on_the_results": {"notes": ["The rest of the states lies in shells that aren't named, such as most elements' outer s, or in no orbital, as between the atoms. At the conduction-band bottom it is so large that the named shells are a poor description. Most metals' empty p shells aren't projected on, so their neighbours' counts and shares take in part of that weight.", "The remaining notes are on the crystal's structure and ground state.", "The crystal's relaxation began in space group R-3 with 8 atoms in the primitive cell, and didn't keep that symmetry.", "The electrons with a U may settle in several states, and this is the lowest that a search found in this cell."]}, "run_times": {"this_property": ["Our DFT code, r²SCAN+U single point with density of states (32 atoms, 4×4×4 k-mesh, 8×8×8 k-mesh for the density of states, spin-polarised): 2.6 min on 16 vCPUs (AMD EPYC)."]}}